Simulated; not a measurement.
{"formula": "MgAg6Ga8", "space_group": "R-3", "property": "Bader charges", "method": {"name": "r²SCAN, with Bader's analysis of the density", "program": "our DFT code", "known_error": "In our tests on over 100 crystals, our DFT code's and VASP's mean charges of an element differed by 0.01 e in the median, and by about 0.3 e at most, in perchlorates, where our DFT code's match a calculation with all the electrons."}, "notes": ["Sites are numbered by element in the order of the structure's list, and are given only where an element's atoms differ by 0.05 e or more.", "A Bader charge is not an oxidation state: in a salt it's usually smaller, and in an alloy it also counts how the atoms share the space.", "Our own script averages the atoms' charges, and gives any maximum of the density on a bond between two like atoms of a non-metal or metalloid to those atoms.", "Electrons between the atoms, as in an electride, count as an atom's unless the density has a maximum there."], "values": {"mean_charges_e": {"Mg": 1.52, "Ag": -0.31, "Ga": 0.04}, "charges_of_unlike_sites_e": {"Ga1": 0.1, "Ga2": 0.02}, "mean_basin_volumes_Å3": {"Mg": 7.8, "Ag": 20.3, "Ga": 17.6}}, "structure": {"cell": {"a": 7.6, "c": 16.188}, "sites": [["Mg", "3a", 0, 0, 0], ["Ag", "18f", 0.0429, 0.2449, 0.6411], ["Ga", "6c", 0, 0, 0.2279], ["Ga", "18f", 0.0078, 0.33, 0.1397]], "relaxed_in": "r²SCAN", "starting_structure": "a calculated one from the Alexandria database"}, "ground_state": {"method": "r²SCAN", "program": "our DFT code", "energy_above_hull_meV_per_atom": 61, "magnetic_order": "none"}, "run_times": {"this_property": ["Our DFT code, r²SCAN single point with Bader charges (15 atoms, 324 k-points): 21 s on 16 vCPUs (Intel Xeon)."]}}